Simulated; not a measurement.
{"formula": "WMo3Se8", "space_group": "P-6m2", "property": "spontaneous polarisation and its reversal", "method": {"name": "the symmetry of the structure as r²SCAN+rVV10 relaxed it, within 0.03 Å", "program": "dft", "known_error": "A shallow polar well can be lost in this method, as that of SbSI, a real ferroelectric, was in our tests."}, "notes": ["The values leave out spin–orbit coupling."], "caution": "The crystal's structure or ground state is in some doubt; see the notes after the results.", "structure": {"cell": {"a": 3.304, "c": 26.212}, "sites": [["W", "1a", 0, 0, 0], ["Mo", "1b", 0, 0, 0.5], ["Mo", "2h", "1/3", "2/3", 0.2502], ["Se", "2g", 0, 0, 0.187], ["Se", "2g", 0, 0, 0.3135], ["Se", "2h", "1/3", "2/3", 0.0635], ["Se", "2h", "1/3", "2/3", 0.4368]], "relaxed_in": "r²SCAN+rVV10", "starting_structure": "a calculated one from the Alexandria database"}, "values": {"spontaneous_polarisation_μC_per_cm2": 0}, "ground_state": {"method": "r²SCAN+rVV10", "program": "dft", "energy_above_hull_meV_per_atom": 0, "magnetic_order": "none"}, "notes_on_the_results": {"notes": ["The polar starting structure relaxes into one that isn't polar, and so has nothing to reverse.", "The remaining notes are on the crystal's structure and ground state.", "The crystal's relaxation began in space group P3m1 with 12 atoms in the primitive cell, and ended within 0.03 Å of the higher symmetry of space group P-6m2.", "At its size, the gap in r²SCAN+rVV10 is typically 20 to 40% too narrow, by our tests, and can be under half the real one."]}}